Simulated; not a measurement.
{"formula": "AgNiSbS3", "space_group": "P2_12_12_1", "property": "point defect", "of": {"defect": "Ag vacancy"}, "method": {"name": "HSE06 supercell at one k-point, with the atoms held where r²SCAN left them after a search in PBEsol, and corrected for its size", "program": "VASP 6.6.1, with our DFT code for the band gap and the permittivities, and pydefect 0.10.1 for the correction"}, "notes": ["Charges from +1 to −1 were calculated, in a supercell of 96 atoms whose images lie 12.8 Å apart. There, at one mean-value k-point, away from Γ, VASP relaxed seven defect structures with PBEsol, and then, with r²SCAN, the best at each charge that the defect held. A relaxation stops, often at its first step in the second functional, once it is predicted to gain under 4 meV more in the first or 8 meV in the second, and that gain is counted. One that runs out of steps may have up to 50 meV left. The size correction (after Kumagai and Oba) uses a static permittivity of 15 to 21 by axis.", "This method can miss carriers that trap themselves on low-spin Co in its oxides, so it may miss one on Ni here, and a shallow level may in truth be deep.", "A shallow level's depth isn't the hybrid's own, since the model takes its mass and permittivity from the study in r²SCAN.", "The remaining notes are on the crystal's structure and ground state.", "r²SCAN puts Cu's and Ag's filled d levels too high, so such a compound's gap is typically 0.6 to 1.1 eV too narrow, and can close."], "caution": "Some of these results are doubtful; see the notes after them.", "values": {"host_band_gap_eV": 1.72, "stable_charges": [0, -1], "further_charges_may_be_stable": true, "transition_levels": [{"charges": "0/-1", "above_valence_band_eV": 0.07, "below_conduction_band_eV": 1.66, "kind": "shallow acceptor"}]}, "structure": {"cell": {"a": 5.075, "b": 7.727, "c": 13.024}, "sites": [["Ag", "4a", 0.0277, 0.1283, 0.4399], ["Ni", "4a", 0.018, 0.6125, 0.7445], ["Sb", "4a", -0.0054, 0.1524, 0.1333], ["S", "4a", 0.1638, 0.1246, 0.911], ["S", "4a", 0.1952, 0.3563, 0.7097], ["S", "4a", 0.2126, 0.6047, 0.8942]], "relaxed_in": "r²SCAN", "starting_structure": "a calculated one from the Open Quantum Materials Database"}, "ground_state": {"method": "r²SCAN", "program": "our DFT code", "energy_above_hull_meV_per_atom": 33, "magnetic_order": "none"}, "notes_on_the_results": {"notes": ["VASP then ran HSE06 on two of the defect's structures and on the perfect cell, with the atoms held. Those are the states that were stable in r²SCAN or might become so, and the hybrid hasn't tested any other charge. The valence-band top is the perfect cell's highest level, moved by r²SCAN's step from its k-point to the true top, and the gap of 1.7 eV is HSE06's by our DFT code. These values leave out spin–orbit coupling, which narrows the ground state's gap by 0.02 eV.", "As the Fermi level rises through the gap, the defect's charge goes from 0 to −1. (0/−1) is shallow: no deeper state of its hole was found, and a hydrogen-like model with a calculated band mass of 1.5 free-electron masses binds it by roughly 0.065 eV. No positive state was found to be stable in the gap.", "Counting from the valence-band top, the study from r²SCAN's energies, in the same gap, has (0/−1) shallow, about 0.065 eV from the valence-band top by a hydrogen-like model.", "At a charge of −1, its 4 nearest S (at first 2.49 to 2.58 Å away) move about 0.15 Å inwards.", "In HSE06 some of the charge is in a band at a charge of 0, so that state is left out.", "These further numbers aren't settled. A state at a charge of 0 isn't counted, since some of the charge is in a band. If it is counted, then by HSE06's own states, at 0 and −1, (0/−1) lies 0.06 eV above the valence-band top. The energy of so spread a hole depends on the cell. At its one k-point, the perfect crystal's highest filled level lies 0.05 eV below the valence-band top, and the hole gains up to 0.06 eV by exchange with itself.", "The study in r²SCAN has these doubts, which the hybrid hasn't tested. With the Fermi level at the valence-band top, Ni on Ag's site and a distant vacancy of Ni together cost 0.5 eV less, so there this vacancy may turn into such a pair."], "on_the_method": {"known_error": "This sort of defect wasn't checked systematically, but donors' levels deeper than 0.1 eV were 0.3 eV from measured ones on average, and anion vacancies' 0.5 eV."}}, "run_times": {"this_property": ["Our DFT code, r²SCAN single point (24 atoms, 24 k-points): 36 s on 4 vCPUs (Intel Xeon).", "Our DFT code, HSE06 single point with band energies (24 atoms, 30 k-points, bands at 7 k-points): 3.8 min on 32 vCPUs (AMD EPYC).", "Our DFT code, r²SCAN single point with band energies (24 atoms, 48 k-points, bands at 4 k-points): 69 s on 4 vCPUs (Intel Xeon).", "Our DFT code, r²SCAN DFPT Γ-point phonons, permittivity and Born charges with their ground state (24 atoms, 80 k-points, further k-points of its own for the field's response): 9.6 min on 16 vCPUs (Intel Xeon).", "pydefect, finite-size charge corrections, 7 runs: 2 s each on 4 vCPUs, summing to 14 s.", "Its runs, timed or not, include those on the perfect crystal, and the semilocal search for the defect's structures."]}}